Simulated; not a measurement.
{"formula": "Ti4AlGe6Si", "space_group": "I-4m2", "property": "Bader charges", "method": {"name": "r²SCAN, with Bader's analysis of the density", "program": "our DFT code", "known_error": "In our tests on over 100 crystals, our DFT code's and VASP's mean charges of an element differed by 0.01 e in the median, and by about 0.3 e at most, in perchlorates, where our DFT code's match a calculation with all the electrons."}, "notes": ["Sites are numbered by element in the order of the structure's list, and are given only where an element's atoms differ by 0.05 e or more.", "A Bader charge is not an oxidation state: in a salt it's usually smaller, and in an alloy it also counts how the atoms share the space.", "Our own script averages the atoms' charges, and gives any maximum of the density on a bond between two like atoms of a non-metal or metalloid to those atoms.", "Electrons between the atoms, as in an electride, count as an atom's unless the density has a maximum there."], "structure": {"cell": {"a": 3.649, "c": 28.274}, "sites": [["Ti", "4e", 0, 0, 0.1785], ["Ti", "4f", 0, 0.5, 0.0751], ["Al", "2a", 0, 0, 0], ["Ge", "2b", 0, 0, 0.5], ["Ge", "2c", 0, 0.5, 0.25], ["Ge", "4e", 0, 0, 0.3446], ["Ge", "4f", 0, 0.5, 0.591], ["Si", "2d", 0, 0.5, 0.75]], "relaxed_in": "r²SCAN", "starting_structure": "a calculated one, made by putting other elements into a structure from the Materials Project or the Crystallography Open Database and relaxing it with the learned potential PET-OMat"}, "values": {"mean_charges_e": {"Ti": 1.26, "Al": 1.08, "Ge": -0.94, "Si": -0.45}, "charges_of_unlike_sites_e": {"Ti1": 1.3, "Ti2": 1.22, "Ge1": -1.71, "Ge2": -0.57, "Ge3": -0.84, "Ge4": -0.85}, "mean_basin_volumes_Å3": {"Ti": 10.6, "Al": 10.3, "Ge": 19.7, "Si": 16.9}}, "ground_state": {"method": "r²SCAN", "program": "our DFT code", "energy_above_hull_meV_per_atom": 19, "magnetic_order": "none"}, "run_times": {"this_property": ["Our DFT code, r²SCAN single point with Bader charges (12 atoms, 484 k-points): 47 s on 4 vCPUs (AMD EPYC)."]}}